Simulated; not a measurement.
{"material": "amorphous SiO₂/largely crystalline HfO₂ with an oxide layer of 50% In and 50% Ti", "family": "dipole layers between amorphous silica and largely crystalline hafnia", "design": {"dopant": "In", "codopant": "Ti", "share": 50}, "added_cations_1e14_per_cm2": {"In": 3.63, "Ti": 3.63}, "method": "Learned potentials made this structure. NEP89 quenched the two films, and PET-MAD relaxed them, and then, with every mass set to 25 u, melted the middle of the stack at 5000 K, held it at 3200 K for 4.5 ps, cooled it to 1400 K in 9 ps and then to 100 K, and relaxed it. r²SCAN at 500 eV (PAW, Γ point, dipole correction) then relaxed it for up to 12 steps, towards 0.12 eV/Å. Atoms tagged 0 stayed where the potentials put them, and those tagged 2 moved as one body. The undoped stacks' and crystalline oxides' values were calculated beforehand in the DFT code, with the same PAW files. A threshold shift is the vacuum step of a blank, which is the same stack with a layer of HfO₂, less this stack's.", "check_against_measurements": "This method missed its check: for six elements, differences between mean shifts were 0.32 V off, where 0.25 was allowed and predicting no change gives 0.44. That supports a large change's direction, and not its size. The other quantities are unchecked. No measured shift was compared for In. Measured with Ti alone, in other stacks: about +0.25 V for 1 nm of its oxide (Maeng et al., Applied Physics Letters 96, 082905, 2010).", "limits": "There is no silicon channel, gate metal or fixed charge, and the layer was put at the interface by hand. The potentials have no explicit long-range electrostatics. PET-MAD's energies favour large dipoles more than r²SCAN's do, so it probably exaggerates differences between layers. The slab's free faces can set its gap. The melt's height is fixed by an assumed volume for each oxide, which the added thickness mostly repeats.", "note": "This is one small glass. Its step scatters from glass to glass by 0.6 to 1.2 V, depending on the layer, so only the mean of many is a prediction. A state's shares are as the DFT code divides it among the atoms, and another division would give other shares.", "zero_of_the_shifts": "The blank only adds HfO₂ to HfO₂, which should shift nothing, yet its vacuum step lies 0.26 ± 0.05 V from that of the stack with no layer, for an unknown cause. So the zero of these shifts is unsure by about that much, and those from the blank were mostly more negative than the measured ones. This layer's mean shift is negative from the blank and positive from the stack with no layer, so the calculation doesn't show which way it moves a threshold.", "threshold_shift_of_all_cells_V": {"mean": -0.048, "standard_error": 0.059, "cells": 126, "mean_from_the_stack_with_no_layer": 0.223}, "r2SCAN": {"vacuum_step_hafnia_less_silica_eV": -0.811, "slab_gap_eV": 2.696, "highest_filled_state_shares": {"O": 0.95, "Si": 0.0, "Hf": 0.05, "In": 0.0, "Ti": 0.0}, "lowest_empty_state_shares": {"O": 0.22, "Si": 0.0, "Hf": 0.01, "In": 0.04, "Ti": 0.73}, "threshold_shift_V": -0.073, "largest_force_left_eV_per_angstrom": 0.103, "dopants": {"In": {"effective_coordination_number": 4.96, "oxygen_bond_angstrom": 2.138, "share_of_its_oxygens_on_Si": 0.26, "share_of_its_oxygens_on_Hf": 0.68}, "Ti": {"effective_coordination_number": 4.87, "oxygen_bond_angstrom": 1.894, "share_of_its_oxygens_on_Si": 0.19, "share_of_its_oxygens_on_Hf": 0.69}}, "Si_O_Si_bridges": 44, "oxygens_on_one_Si": 8, "O_O_bonds": 0}, "structure_from_the_learned_potentials": {"cell_angstrom": [10.5, 10.5, 29.0], "elements": "O Si O O O O Si O O O Si O O Si O O Si Si Si O O Si O O O Si Si O Si O O O Si O O Si Si O O Si O Si O Si O O O O Si Si O O Si O O Si O O Si O O O O O O O Si O O O Si O O O Hf O O O O O Hf O O Hf O O Hf O O O Hf O O O Hf O O O Hf O Hf O O O O O O O O O O O Hf O O Hf Hf Hf O O Hf O O Hf Hf Hf Hf Hf Hf Hf O O O Hf Hf Hf O O O O O O Hf O O O In O In Ti O O Ti Ti O O In O O O O O O Ti O In", "tags": "0100100010110011011101001011001101001001100010000001001000010111011011111122122211121122122121122121112221121222221121222221212221111111211112121111111111111111111111", "positions_angstrom": [[7.891, 5.193, 6.44], [9.088, 2.092, 10.784], [6.822, 0.282, 8.169], [1.609, 0.13, 8.12], [2.0, 1.914, 10.286], [0.536, 1.276, 5.998], [8.693, 3.921, 7.104], [8.406, 7.182, 8.141], [4.251, 9.051, 12.313], [0.491, 7.145, 8.033], [8.677, 4.941, 10.13], [7.765, 1.745, 9.957], [2.058, 3.404, 5.49], [9.74, 7.282, 9.08], [9.763, 6.14, 10.209], [6.847, 8.529, 9.977], [4.563, 2.6, 8.378], [3.778, 10.145, 11.239], [2.218, 6.173, 11.95], [7.27, 5.727, 10.346], [5.439, 8.671, 7.873], [1.43, 8.573, 10.45], [3.94, 5.146, 5.351], [1.858, 6.798, 5.76], [2.583, 5.685, 10.395], [4.308, 0.776, 6.05], [4.745, 7.639, 12.929], [2.172, 9.936, 10.936], [6.03, 9.64, 9.023], [7.02, 7.79, 5.967], [8.218, 8.056, 14.844], [3.898, 1.126, 11.881], [7.302, 1.797, 8.436], [10.376, 8.621, 9.876], [4.41, 7.724, 5.605], [0.564, 7.515, 6.437], [6.326, 7.053, 10.542], [9.622, 7.086, 5.809], [4.414, 2.258, 5.301], [3.274, 2.442, 11.118], [6.429, 3.66, 13.273], [1.221, 1.483, 8.922], [6.127, 2.892, 8.476], [3.434, 6.524, 6.087], [3.628, 6.497, 12.699], [3.928, 3.719, 7.424], [5.436, 10.142, 5.692], [4.317, 1.161, 7.641], [8.194, 6.815, 6.56], [3.628, 3.622, 5.835], [8.135, 2.38, 7.152], [8.744, 5.771, 13.354], [0.884, 2.815, 6.419], [3.536, 6.479, 7.697], [10.213, 1.522, 9.692], [1.424, 10.497, 6.498], [8.848, 4.271, 8.664], [2.868, 0.084, 5.762], [5.616, 8.594, 6.256], [8.646, 1.519, 12.276], [0.703, 9.109, 6.179], [6.111, 7.189, 12.151], [3.247, 3.566, 12.264], [4.809, 10.172, 9.963], [10.112, 3.799, 6.33], [4.206, 2.894, 9.899], [3.389, 6.659, 9.303], [1.507, 2.741, 7.935], [4.903, 6.733, 9.861], [8.685, 0.896, 17.813], [1.445, 1.984, 15.933], [2.571, 8.049, 9.418], [9.984, 9.054, 17.1], [5.695, 1.382, 14.247], [10.23, 0.584, 22.17], [8.483, 9.967, 21.883], [10.098, 0.793, 20.068], [6.731, 9.645, 23.694], [8.481, 7.244, 21.691], [8.478, 1.994, 21.683], [8.455, 2.196, 19.412], [2.164, 2.234, 17.39], [6.796, 5.656, 15.639], [4.98, 8.498, 23.272], [2.19, 7.862, 17.924], [6.095, 9.831, 16.328], [1.479, 8.5, 23.275], [1.479, 4.721, 21.885], [0.68, 8.343, 14.86], [4.979, 9.968, 21.88], [8.479, 3.245, 23.269], [3.314, 3.236, 19.401], [8.48, 4.719, 21.883], [1.539, 5.23, 18.072], [4.687, 0.867, 16.004], [3.231, 1.953, 23.639], [3.234, 7.204, 23.648], [4.84, 5.538, 17.956], [6.73, 5.833, 22.174], [4.867, 8.973, 19.326], [6.338, 9.817, 18.421], [8.571, 5.84, 18.021], [4.978, 4.72, 21.884], [6.726, 7.205, 23.642], [6.729, 1.953, 23.637], [6.447, 7.676, 17.801], [6.639, 3.307, 19.272], [4.976, 7.245, 21.688], [1.196, 0.014, 18.32], [4.978, 1.994, 21.683], [10.226, 1.952, 23.642], [1.479, 9.969, 21.882], [3.229, 0.584, 22.168], [1.476, 7.247, 21.693], [2.573, 2.067, 14.817], [10.171, 4.643, 17.615], [8.481, 8.497, 23.274], [10.436, 6.52, 14.183], [3.228, 9.646, 23.695], [1.476, 1.996, 21.685], [4.978, 3.245, 23.269], [10.231, 9.644, 23.698], [10.227, 7.202, 23.651], [1.463, 6.841, 19.461], [10.229, 5.835, 22.177], [1.592, 1.742, 19.401], [1.478, 3.247, 23.271], [6.732, 0.582, 22.167], [3.228, 5.835, 22.176], [6.526, 7.822, 15.786], [3.26, 6.233, 20.08], [3.265, 0.822, 20.091], [6.762, 0.791, 19.984], [8.568, 7.156, 19.563], [5.019, 7.027, 19.425], [4.938, 2.108, 19.651], [6.729, 4.393, 23.697], [6.769, 6.233, 20.067], [10.202, 5.875, 19.999], [10.32, 3.088, 19.065], [8.296, 0.794, 14.982], [10.229, 4.392, 23.699], [1.582, 9.223, 16.704], [3.228, 4.393, 23.699], [10.274, 5.617, 15.829], [1.383, 7.585, 11.738], [3.323, 4.174, 17.547], [1.252, 5.503, 13.067], [6.746, 4.777, 17.672], [7.566, 4.794, 14.22], [8.332, 3.179, 14.791], [4.625, 3.197, 16.076], [7.429, 1.942, 13.672], [9.907, 9.844, 18.765], [10.44, 8.32, 19.628], [0.183, 3.078, 16.138], [9.482, 9.59, 15.148], [8.117, 9.106, 19.167], [3.193, 10.143, 16.057], [5.178, 1.089, 17.923], [0.4, 0.712, 15.785], [9.12, 3.713, 11.088], [8.383, 3.322, 17.364], [9.103, 1.984, 16.253], [5.054, 7.776, 14.491], [4.271, 3.131, 13.962]]}, "structure_after_r2SCAN": {"cell_angstrom": [10.5, 10.5, 29.0], "elements": "O Si O O O O Si O O O Si O O Si O O Si Si Si O O Si O O O Si Si O Si O O O Si O O Si Si O O Si O Si O Si O O O O Si Si O O Si O O Si O O Si O O O O O O O Si O O O Si O O O Hf O O O O O Hf O O Hf O O Hf O O O Hf O O O Hf O O O Hf O Hf O O O O O O O O O O O Hf O O Hf Hf Hf O O Hf O O Hf Hf Hf Hf Hf Hf Hf O O O Hf Hf Hf O O O O O O Hf O O O In O In Ti O O Ti Ti O O In O O O O O O Ti O In", "tags": "0100100010110011011101001011001101001001100010000001001000010111011011111122122211121122122121122121112221121222221121222221212221111111211112121111111111111111111111", "positions_angstrom": [[7.891, 5.193, 6.44], [9.161, 2.04, 10.684], [6.822, 0.282, 8.169], [1.609, 0.13, 8.12], [1.936, 1.882, 10.34], [0.536, 1.276, 5.998], [8.693, 3.921, 7.104], [8.406, 7.182, 8.141], [4.334, 9.019, 12.398], [0.491, 7.145, 8.033], [8.716, 4.912, 10.138], [7.764, 1.756, 9.957], [2.058, 3.404, 5.49], [9.74, 7.282, 9.08], [9.785, 6.125, 10.193], [6.902, 8.535, 9.935], [4.563, 2.6, 8.378], [3.816, 10.071, 11.297], [2.324, 6.071, 11.873], [7.304, 5.699, 10.328], [5.439, 8.671, 7.873], [1.458, 8.517, 10.472], [3.94, 5.146, 5.351], [1.858, 6.798, 5.76], [2.678, 5.617, 10.315], [4.308, 0.776, 6.05], [4.852, 7.563, 12.919], [2.207, 9.859, 11.017], [6.03, 9.64, 9.023], [7.02, 7.79, 5.967], [8.777, 7.646, 14.586], [3.918, 1.084, 11.876], [7.302, 1.797, 8.436], [10.399, 8.6, 9.902], [4.41, 7.724, 5.605], [0.564, 7.515, 6.437], [6.39, 7.051, 10.492], [9.622, 7.086, 5.809], [4.414, 2.258, 5.301], [3.257, 2.399, 11.118], [6.724, 3.219, 13.078], [1.221, 1.483, 8.922], [6.127, 2.892, 8.476], [3.434, 6.524, 6.087], [3.714, 6.467, 12.62], [3.928, 3.719, 7.424], [5.436, 10.142, 5.692], [4.317, 1.161, 7.641], [8.194, 6.815, 6.56], [3.628, 3.622, 5.835], [8.135, 2.38, 7.152], [8.969, 5.392, 13.17], [0.884, 2.815, 6.419], [3.536, 6.479, 7.697], [10.191, 1.484, 9.532], [1.424, 10.497, 6.498], [8.848, 4.271, 8.664], [2.868, 0.084, 5.762], [5.616, 8.594, 6.256], [8.97, 1.284, 12.11], [0.703, 9.109, 6.179], [6.209, 7.2, 12.092], [3.42, 3.526, 12.237], [4.819, 10.116, 9.998], [10.112, 3.799, 6.33], [4.162, 2.814, 9.877], [3.443, 6.655, 9.287], [1.507, 2.741, 7.935], [4.962, 6.75, 9.822], [9.245, 0.491, 17.544], [1.879, 1.643, 15.661], [2.609, 8.034, 9.43], [10.532, 8.646, 16.814], [6.101, 0.86, 13.928], [10.864, 0.108, 21.866], [9.116, 9.492, 21.579], [10.712, 0.338, 19.774], [7.364, 9.17, 23.39], [9.115, 6.769, 21.386], [9.112, 1.519, 21.379], [9.039, 1.766, 19.163], [2.665, 1.828, 17.088], [7.178, 5.296, 15.426], [5.613, 8.023, 22.968], [2.79, 7.45, 17.581], [6.68, 9.429, 16.038], [2.113, 8.025, 22.971], [2.112, 4.246, 21.581], [1.17, 7.999, 14.601], [5.613, 9.493, 21.576], [9.113, 2.77, 22.965], [3.905, 2.779, 19.088], [9.114, 4.244, 21.579], [2.146, 4.824, 17.747], [5.242, 0.432, 15.755], [3.865, 1.478, 23.335], [3.868, 6.729, 23.344], [5.413, 5.073, 17.707], [7.364, 5.358, 21.87], [5.485, 8.552, 19.064], [6.938, 9.39, 18.133], [9.127, 5.466, 17.756], [5.611, 4.245, 21.58], [7.36, 6.73, 23.338], [7.362, 1.478, 23.333], [6.962, 7.268, 17.463], [7.223, 2.875, 19.072], [5.61, 6.77, 21.384], [1.772, -0.427, 18.002], [5.611, 1.519, 21.379], [10.86, 1.476, 23.338], [2.113, 9.494, 21.578], [3.863, 0.108, 21.864], [2.11, 6.772, 21.389], [2.884, 1.796, 14.461], [10.738, 4.256, 17.439], [9.115, 8.022, 22.97], [10.612, 6.259, 14.072], [3.862, 9.171, 23.391], [2.11, 1.521, 21.381], [5.612, 2.77, 22.965], [10.865, 9.169, 23.394], [10.861, 6.727, 23.347], [2.103, 6.426, 19.133], [10.863, 5.36, 21.873], [2.195, 1.283, 19.097], [2.112, 2.772, 22.967], [7.365, 0.107, 21.863], [3.862, 5.36, 21.872], [6.995, 7.429, 15.488], [3.873, 5.804, 19.779], [3.87, 0.366, 19.784], [7.377, 0.333, 19.694], [9.208, 6.738, 19.296], [5.624, 6.603, 19.141], [5.532, 1.677, 19.365], [7.362, 3.918, 23.393], [7.384, 5.796, 19.75], [10.843, 5.416, 19.642], [10.91, 2.645, 18.82], [8.756, 0.418, 14.752], [10.863, 3.917, 23.395], [2.126, 8.803, 16.379], [3.861, 3.918, 23.395], [10.71, 5.277, 15.659], [1.423, 7.457, 11.694], [3.892, 3.731, 17.239], [1.375, 5.275, 12.88], [7.334, 4.395, 17.494], [7.85, 4.369, 14.018], [8.646, 2.803, 14.663], [5.114, 2.66, 15.782], [7.784, 1.534, 13.524], [10.498, 9.412, 18.484], [11.058, 7.884, 19.332], [0.638, 2.736, 15.912], [9.986, 9.26, 14.893], [8.709, 8.646, 18.861], [3.682, 9.812, 15.723], [5.785, 0.649, 17.656], [0.834, 0.377, 15.52], [9.184, 3.646, 11.042], [8.926, 2.939, 17.2], [9.582, 1.624, 16.016], [5.301, 7.516, 14.456], [4.627, 2.686, 13.687]]}, "run_times": ["melt and quench of 2 cells with the learned potential PET-MAD, 64 runs (166 atoms): 2,006 to 6,057 s each on 4 vCPUs (AMD EPYC, Intel Xeon).", "r²SCAN relaxation, 127 runs (166 atoms): 87 to 971 s each on 16 vCPUs (AMD EPYC, Intel Xeon).", "HSE06 single point, 4 runs (166 atoms): 554 to 1,938 s each on 16 vCPUs (AMD EPYC, Intel Xeon)."]}